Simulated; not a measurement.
{"formula": "Ag2Pd14Te9", "space_group": "I4/m", "property": "orbital make-up of the electronic states", "method": {"name": "r²SCAN, with Löwdin's projections of the states", "program": "our DFT code", "known_error": "In our tests on 61 crystals, our DFT code and VASP agreed within 0.05 eV on a centre and 1 point on a share nine times in ten, but another choice of orbitals often changes a share by 10 to 60% of itself, and typically moves a centre by 0.1 eV, or by 0.3 for an early metal's d and 0.7 for a metal's p."}, "notes": ["Our DFT code projects the states on free atoms' orbitals, made orthogonal by Löwdin's method, and our own script averages over energy, so counts and shares are approximate.", "A shell's centre is the mean energy of the middle 80% of its filled states, over all its element's atoms, and its marks are the means around their 10% and 90% points. Its count includes its share of the bonds, so a formally empty shell has one too.", "Energies are from the Fermi level, and states are counted down to −12 eV, or −17 for Te 5s and Te 5p. A shell may have gaps between its marks, so its centre is a mean and needn't be a level. Weight in a distant band can pull a mark far out, and the centre too.", "Densities of states are of both spins, and are converged to about 5%, except beside narrow peaks and in dips. Those at the Fermi level are averaged over about 0.1 eV, so beside a steep edge they take in its tail.", "The rest of the states lies in shells that aren't named, such as most elements' outer s, or in no orbital, as between the atoms. Most metals' empty p shells aren't projected on, so their neighbours' counts and shares take in part of that weight.", "These states are calculated without spin–orbit coupling, which would split Te 5p."], "values": {"filled_shells": {"Ag 4d": {"electrons_per_atom": 9.9, "centre_eV": -4.36, "lower_mark_eV": -5.4, "upper_mark_eV": -2.7}, "Pd 4d": {"electrons_per_atom": 9.3, "centre_eV": -2.87, "lower_mark_eV": -4.9, "upper_mark_eV": -1.2}, "Te 5s": {"electrons_per_atom": 1.8, "centre_eV": -12.2, "lower_mark_eV": -13.2, "upper_mark_eV": -6.0}, "Te 5p": {"electrons_per_atom": 4.1, "centre_eV": -4.23, "lower_mark_eV": -6.4, "upper_mark_eV": -0.8}}, "states_at_the_fermi_level_per_eV_per_atom": 0.37, "mean_states_per_eV_per_atom_in_ranges_from_the_fermi_level": {"−1.5 to 0 eV": 0.74, "−0.3 to 0 eV": 0.41, "0 to 0.3 eV": 0.3, "0 to 1.5 eV": 0.37}, "shares_at_the_fermi_level_percent": {"Pd 4d": 44, "Te 5p": 40, "Te 5s": 3, "Ag 4d": 1, "the rest": 11}, "states_at_the_fermi_level_per_eV_per_atom_of_its_element": {"Ag 4d": 0.046, "Pd 4d": 0.29, "Te 5s": 0.034, "Te 5p": 0.41}}, "structure": {"cell": {"a": 9.032, "c": 11.97}, "sites": [["Ag", "4e", 0, 0, 0.3142], ["Pd", "4c", 0, 0.5, 0], ["Pd", "8h", 0.2948, 0.4063, 0], ["Pd", "16i", 0.0713, 0.2194, 0.1414], ["Te", "2a", 0, 0, 0], ["Te", "16i", 0.1278, 0.3105, 0.3539]], "relaxed_in": "r²SCAN", "starting_structure": "a measured one from the Crystallography Open Database"}, "ground_state": {"method": "r²SCAN", "program": "our DFT code", "energy_above_hull_meV_per_atom": 40, "magnetic_order": "none"}, "notes_on_the_results": {"notes": ["Within 1.5 eV of the Fermi level the density of states, per eV and atom and averaged over about 0.1 eV, is highest (1.06) at −0.90 eV. Within 1.5 eV of the Fermi level it is lowest (0.25) at +0.25 eV."]}, "run_times": {"this_property": ["Our DFT code, r²SCAN single point with density of states (25 atoms, 6×6×6 k-mesh, 11×11×11 k-mesh for the density of states): 3.3 min on 16 vCPUs (AMD EPYC)."]}}